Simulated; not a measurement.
{"formula": "LaFe2Br8", "space_group": "Cm", "property": "refractive index and optical absorption", "method": {"name": "r²SCAN+U+rVV10 by independent particles, moved to HSE06's gap, without excitons, local fields, phonons or spin–orbit coupling", "program": "dft", "known_error": "We have no test on magnets, and in our tests on 54 other crystals with direct gaps over 1.2 eV, it missed the refractive index measured below the gap by 3% on average."}, "notes": ["The onsets share the error of HSE06's gap. In our tests on 44 magnetic insulators of 3d metals, HSE06 missed the measured gap, mostly an edge of absorption, by 0.7 eV on average, and was usually too wide.", "The remaining notes are on the crystal's structure and ground state.", "In our tests on five chlorides and bromides, the gap in r²SCAN with a U was up to 1.5 eV too narrow.", "r²SCAN+U+rVV10 can choose the wrong magnetic order, or give one to a crystal that really has none.", "With a U, an order of the d orbitals can distort a crystal far more than it really does."], "caution": "Some of these results are doubtful; see the notes after them.", "structure": {"cell": {"a": 13.937, "b": 7.876, "c": 6.675, "beta": 95.21}, "sites": [["La", "2a", 0, 0, 0], ["Fe", "2a", 0.184, 0, 0.6555], ["Fe", "2a", 0.8086, 0, 0.3871], ["Br", "2a", 0.171, 0, 0.2811], ["Br", "2a", 0.3449, 0, 0.794], ["Br", "2a", 0.6514, 0, 0.2523], ["Br", "2a", 0.8091, 0, 0.7441], ["Br", "4b", 0.0828, 0.2468, 0.7506], ["Br", "4b", 0.3974, 0.2641, 0.2755]], "relaxed_in": "r²SCAN+U+rVV10 (U = 2.5 eV on Fe)", "starting_structure": "a calculated one from the Alexandria database"}, "values": {"refractive_index_at_long_wavelengths": 1.97, "electronic_permittivity": 3.89, "refractive_index_at_589_nm": 2.2, "refractive_index_at_589_nm_by_polarisation": {"along b": 2.15, "at 18° from a": 2.14, "at 12° from c": 2.32}, "birefringence_at_long_wavelengths": 0.116, "birefringence_at_589_nm": 0.171, "abbe_number": null, "onset_of_direct_absorption_at_1_per_μm_eV": 1.77, "onset_above_band_gap_eV": 0.06, "onset_of_direct_absorption_at_10_per_μm_eV": 2.89, "direct_absorption_at_589_nm_per_μm": 2.3, "efficiency_of_an_ideal_solar_cell_0.5_μm_thick_by_direct_absorption_percent": 22.5}, "ground_state": {"method": "r²SCAN+U+rVV10", "program": "dft", "energy_above_hull_meV_per_atom": 126, "magnetic_order": "antiferromagnetic"}, "notes_on_the_results": {"notes": ["Every transition is moved up by 0.52 eV, which makes the least direct gap 1.71 eV, as in HSE06. That is also its band gap, to within 0.02 eV.", "The transition across r²SCAN+U+rVV10's least direct gap is forbidden or nearly so: its Kane energy 2|p|²/m is under 0.01 eV. No transition at that point up to 3.0 eV higher has a mean Kane energy of 1 eV.", "Some polarisation reaches 1 per μm at 1.75 eV, and each has done so by 2.04 eV. But they don't all reach it at once until 2.40 eV.", "Up to 9 eV, the mean ε₂, smoothed by 0.1 eV, has peaks of 0.79 at 2.3 eV, 1.3 at 2.9 eV and 3.1 at 6.1 eV.", "Light of 589 nm lies above the direct gap, so the index there is the real part of a complex one, which we haven't tested and which can change fast with the wavelength. The mean index rises by 0.0127 from 656 to 486 nm, for an Abbe number of 95.0, which doesn't count, since the crystal absorbs at or near those wavelengths.", "Sunlight (AM1.5G) offers 22.4 mA/cm² above the band gap of 1.70 eV, of which a film 500 nm thick on a mirror, with no reflection at its front, absorbs 17.5. With only the radiative loss of a perfect absorber with that gap, a film's efficiency would be 22.5%.", "In a magnet one shift for all transitions is crude, and those within an ion's own shell, which colour many such crystals, are missing. Local fields would lower the index and the absorption most for light polarised perpendicular to its chains. r²SCAN+U+rVV10 misplaces the f levels of La, so the transitions from or to them are unreliable.", "The remaining notes are on the crystal's structure and ground state.", "The crystal's relaxation began in space group C2/m with 11 atoms in the primitive cell, and didn't keep that symmetry."]}, "run_times": {"this_property": ["HSE06 single point with band energies (22 atoms, 12 k-points, bands at 6 k-points, spin-polarised): 72 s on 32 vCPUs (Intel Xeon).", "r²SCAN+U+rVV10 single point with independent-particle optics (22 atoms, 60 k-points, 30-point k-mesh for the optics, 268 bands, k·p interpolation between the k-points, spin-polarised): 5.5 min on 16 vCPUs (Intel Xeon).", "r²SCAN+U+rVV10 single point with independent-particle optics (22 atoms, 60 k-points, 1 k-point for the optics, 80 empty bands, spin-polarised): 2.2 min on 16 vCPUs (Intel Xeon).", "Together these used 2.7 vCPU-hours."]}}